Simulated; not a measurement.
{"formula": "C17H10Br2O4S", "space_group": "P-1", "property": "electric field gradients and quadrupole couplings", "method": {"name": "r²SCAN+rVV10", "program": "dft", "known_error": "In our tests on 74 crystals, 83 quadrupole couplings of various elements lay typically 10% from the measured ones, and within 25% four times in five, though small ones can be far off."}, "notes": ["The gradients are for atoms at rest. Vzz is the tensor's principal value of largest size. A coupling is the size of eQVzz/h, for the isotope's tabulated quadrupole moment Q (Stone, IAEA, INDC(NDS)-0833, 2021). A site's number counts its element's sites in the structure's order.", "Our tests had no ²H. Where water or a CH₃, NH₃ or NH₄ group turns, a measured coupling is an average, and can be far smaller.", "The remaining notes are on the crystal's structure and ground state.", "In a crystal of molecules, the gap in r²SCAN+rVV10 was typically 35 to 45% narrower than by G₀W₀ in our tests."], "structure": {"cell": {"a": 6.786, "b": 10.221, "c": 11.558, "alpha": 89.95, "beta": 99.71, "gamma": 97.39}, "sites": [["C", "2i", 0.0144, 0.2092, 0.4775], ["C", "2i", 0.0396, 0.121, 0.3821], ["C", "2i", 0.0792, 0.9508, 0.1999], ["C", "2i", 0.0882, 0.9833, 0.8102], ["C", "2i", 0.1048, 0.8981, 0.7195], ["C", "2i", 0.1135, 0.5929, 0.3636], ["C", "2i", 0.1673, 0.7253, 0.548], ["C", "2i", 0.2094, 0.0548, 0.3907], ["C", "2i", 0.2184, 0.6298, 0.4701], ["C", "2i", 0.2278, 0.972, 0.3002], ["C", "2i", 0.2322, 0.6066, 0.0797], ["C", "2i", 0.2963, 0.7518, 0.652], ["C", "2i", 0.3308, 0.5585, 0.1834], ["C", "2i", 0.3435, 0.676, 0.0038], ["C", "2i", 0.3482, 0.3517, 0.8626], ["C", "2i", 0.4478, 0.3044, 0.966], ["C", "2i", 0.46, 0.4204, 0.7869], ["H", "2i", -0.0193, 0.6352, 0.3244], ["H", "2i", 0.0693, 0.589, 0.0568], ["H", "2i", 0.0962, 0.8845, 0.1301], ["H", "2i", 0.2059, 0.9969, 0.8868], ["H", "2i", 0.1854, 0.3342, 0.8415], ["H", "2i", 0.268, 0.7113, 0.9221], ["H", "2i", 0.3234, 0.0713, 0.4688], ["H", "2i", 0.3533, 0.5845, 0.5023], ["H", "2i", 0.385, 0.4562, 0.705], ["H", "2i", 0.4342, 0.7075, 0.6752], ["O", "2i", 0.0059, 0.4051, 0.2104], ["O", "2i", 0.1362, 0.225, 0.5697], ["O", "2i", 0.2713, 0.8339, 0.7354], ["O", "2i", 0.3221, 0.3977, 0.3568], ["S", "2i", 0.1876, 0.4724, 0.2806], ["Br", "2i", 0.2925, 0.2102, 0.0684], ["Br", "2i", 0.4604, 0.8853, 0.3117]], "relaxed_in": "r²SCAN+rVV10", "starting_structure": "a measured one from the Crystallography Open Database"}, "values": {"sites": {"C1": {"Vzz_1e21_V_per_m2": 3.9, "asymmetry": 0.15}, "C2": {"Vzz_1e21_V_per_m2": 2.1, "asymmetry": 0.13}, "C3": {"Vzz_1e21_V_per_m2": 2.82, "asymmetry": 0.18}, "C4": {"Vzz_1e21_V_per_m2": 2.5, "asymmetry": 0.21}, "C5": {"Vzz_1e21_V_per_m2": -3.73, "asymmetry": 0.53}, "C6": {"Vzz_1e21_V_per_m2": -2.07, "asymmetry": 0.26}, "C7": {"Vzz_1e21_V_per_m2": 1.49, "asymmetry": 0.35}, "C8": {"Vzz_1e21_V_per_m2": 2.9, "asymmetry": 0.27}, "C9": {"Vzz_1e21_V_per_m2": 3.82, "asymmetry": 0.35}, "C10": {"Vzz_1e21_V_per_m2": -3.2, "asymmetry": 0.51}, "C11": {"Vzz_1e21_V_per_m2": 3.04, "asymmetry": 0.11}, "C12": {"Vzz_1e21_V_per_m2": -4.46, "asymmetry": 0.23}, "C13": {"Vzz_1e21_V_per_m2": -2.02, "asymmetry": 0.42}, "C14": {"Vzz_1e21_V_per_m2": 2.85, "asymmetry": 0.28}, "C15": {"Vzz_1e21_V_per_m2": 2.54, "asymmetry": 0.18}, "C16": {"Vzz_1e21_V_per_m2": -3.58, "asymmetry": 0.42}, "C17": {"Vzz_1e21_V_per_m2": 3.08, "asymmetry": 0.14}, "H1": {"Vzz_1e21_V_per_m2": 2.91, "asymmetry": 0.06, "isotope": "2H", "quadrupole_coupling_size_MHz": 0.201, "highest_NQR_line_MHz": 0.154}, "H2": {"Vzz_1e21_V_per_m2": 2.85, "asymmetry": 0.04, "isotope": "2H", "quadrupole_coupling_size_MHz": 0.197, "highest_NQR_line_MHz": 0.15}, "H3": {"Vzz_1e21_V_per_m2": 2.85, "asymmetry": 0.05, "isotope": "2H", "quadrupole_coupling_size_MHz": 0.197, "highest_NQR_line_MHz": 0.151}, "H4": {"Vzz_1e21_V_per_m2": 2.86, "asymmetry": 0.06, "isotope": "2H", "quadrupole_coupling_size_MHz": 0.198, "highest_NQR_line_MHz": 0.151}, "H5": {"Vzz_1e21_V_per_m2": 2.93, "asymmetry": 0.08, "isotope": "2H", "quadrupole_coupling_size_MHz": 0.202, "highest_NQR_line_MHz": 0.156}, "H6": {"Vzz_1e21_V_per_m2": 2.84, "asymmetry": 0.06, "isotope": "2H", "quadrupole_coupling_size_MHz": 0.197, "highest_NQR_line_MHz": 0.15}, "H7": {"Vzz_1e21_V_per_m2": 2.8, "asymmetry": 0.05, "isotope": "2H", "quadrupole_coupling_size_MHz": 0.194, "highest_NQR_line_MHz": 0.148}, "H8": {"Vzz_1e21_V_per_m2": 2.69, "asymmetry": 0.06, "isotope": "2H", "quadrupole_coupling_size_MHz": 0.186, "highest_NQR_line_MHz": 0.143}, "H9": {"Vzz_1e21_V_per_m2": 2.86, "asymmetry": 0.06, "isotope": "2H", "quadrupole_coupling_size_MHz": 0.198, "highest_NQR_line_MHz": 0.151}, "H10": {"Vzz_1e21_V_per_m2": 2.6, "asymmetry": 0.1, "isotope": "2H", "quadrupole_coupling_size_MHz": 0.18, "highest_NQR_line_MHz": 0.139}, "O1": {"Vzz_1e21_V_per_m2": 12.1, "asymmetry": 0.26, "isotope": "17O", "quadrupole_coupling_size_MHz": 7.46, "highest_NQR_line_MHz": 2.21}, "O2": {"Vzz_1e21_V_per_m2": -16.9, "asymmetry": 0.04, "isotope": "17O", "quadrupole_coupling_size_MHz": 10.5, "highest_NQR_line_MHz": 3.14}, "O3": {"Vzz_1e21_V_per_m2": 14.6, "asymmetry": 0.07, "isotope": "17O", "quadrupole_coupling_size_MHz": 9.06, "highest_NQR_line_MHz": 2.72}, "O4": {"Vzz_1e21_V_per_m2": 12.0, "asymmetry": 0.2, "isotope": "17O", "quadrupole_coupling_size_MHz": 7.44, "highest_NQR_line_MHz": 2.21}, "S": {"Vzz_1e21_V_per_m2": -1.58, "asymmetry": 0.43, "isotope": "33S", "quadrupole_coupling_size_MHz": 2.66, "highest_NQR_line_MHz": 1.37}, "Br1": {"Vzz_1e21_V_per_m2": 74.2, "asymmetry": 0.11, "Vzz_axis": "towards a neighbouring C", "isotope": "79Br", "quadrupole_coupling_size_MHz": 554, "highest_NQR_line_MHz": 278}, "Br2": {"Vzz_1e21_V_per_m2": 76.1, "asymmetry": 0.07, "Vzz_axis": "towards a neighbouring C", "isotope": "79Br", "quadrupole_coupling_size_MHz": 568, "highest_NQR_line_MHz": 284}}}, "ground_state": {"method": "r²SCAN+rVV10", "program": "dft", "energy_above_hull_meV_per_atom": 307, "magnetic_order": "none"}, "notes_on_the_results": {"notes": ["By Löwdin's projections, Br1's p orbital along the axis of Vzz holds 1.19 electrons, and the two across it 1.94 each on average; Br2's p orbital along the axis of Vzz holds 1.18 electrons, and the two across it 1.94 each on average. These counts move charge from anions to cations, so they compare only between sites with like neighbours, and to about 0.03 electron. In our tests such counts followed large changes of a gradient, but not always those of about 10%.", "The remaining notes are on the crystal's structure and ground state.", "Its volume ends 6% smaller than in the measured structure from which it began. The calculation leaves out thermal and zero-point expansion."]}, "run_times": {"this_property": ["r²SCAN+rVV10 single point with electric field gradients (68 atoms, 60 k-points): 22 s on 16 vCPUs (AMD EPYC).", "r²SCAN+rVV10 single point (68 atoms, 60 k-points): 92 s on 16 vCPUs (Intel Xeon).", "Together these used 30 vCPU-minutes."]}}